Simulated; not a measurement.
{"step": "MoHCp(CO)3* → MoH(cyclo[CCHCHCHCH])(CO)3* + H*", "covered_by": "CO*, 16 in the cell, or 9.1 a nm²", "abbreviations": {"Cp": "cyclopentadienyl, C5H5"}, "face": "Mo(110)", "about": "Part of a network of reactions for the thermal atomic layer deposition of Mo on itself. The slab was cut from the crystal at rev-vdW-DF2's lattice (a = 3.149 Å), and is 6.7 Å thick, with its lowest 50% of atoms held. In rev-vdW-DF2's tests of this slab with Cl, CO and an adatom, a finer k-mesh than the energies' moved an energy of adsorption by up to 0.03 eV (1.5%), a wider cell (where the site was the same) by 0.02 eV (0.8%), and more held layers by 0.02 eV (0.9%), where the percentages are of those energies' mean size. ", "method": "Plane-wave PAW DFT in our DFT code. rev-vdW-DF2 made the structures and vibrations, from starts that learned potentials proposed, and r²SCAN+rVV10, optB88-vdW and RPBE are single points on those structures. optB88-vdW is close kin to rev-vdW-DF2, so their agreement shows little. RPBE has no dispersion, so it binds large fragments too weakly, to the slab and to each other. A star marks what is adsorbed. Energies are electronic, with no zero-point energy unless they say so. PET-MAD ran with D3 dispersion. The slab is Mo100, with its lowest 50 atoms held, in a cell of 1.75 nm² by 25 Å, with a dipole correction. Its k-mesh is 2×2 shifted for structures and 3×3 for energies, which are extrapolated from a Gaussian smearing of 0.2 eV. Each energy had a search for lower electronic states. rev-vdW-DF2's also tested for a magnet, and the other methods have spin only where it found one. In a bond or a structure the slab's atoms are marked (s) and the layer's (l), and z is from the slab's highest atom under the layer alone. Atoms count as bonded within 1.22 times the sum of their covalent radii plus 0.1 Å, and hollows of different stacking aren't told apart. Wavenumbers are with the slab held still, so by the reduced mass the stretch of a bond to one of its atoms is too low, by up to about half where that atom is much the lighter. The layer is held still too, so the stretch of a heavy atom's bond to one of its light atoms can be several times too low. The layer's copies are spectators, and whatever the equation names is added to them. Every structure has that same count, which stay whole on the slab but are arranged anew, and its energy is taken against the layer alone, as its own search arranged it, which needn't be the lowest way. What is added can squeeze the spectators into the rest of a small cell, which can cost more than on a wide face at this coverage. Only a metal atom that is added, bare or in a complex, may bond to spectators, and not if one of its ligands is their like. Any other bond to one counts as another species, and so as another step. Whether such a layer would form, or last at a process's temperature, isn't tested here. Each reactant and product is at its lowest found, in a cell of its own with the whole layer. But MoHCp(CO)3* was sought by landing the free molecule, so a lower form may lie behind a barrier. A path may pass through such a form, and the values still count from the given one.", "the_layer_alone_in_rev-vdW-DF2": {"copies_by_their_bonds": {"C to 1 Mo": 5, "C to 3 Mo": 4, "C to 2 Mo": 3, "C to 2 Mo; O to 1 Mo": 2, "C to 3 Mo; O to 1 Mo": 1, "C to 4 Mo; O to 2 Mo": 1}}, "search": "The learned potential PET-MAD began 18 scans and 40 guesses with the bonds half made, tried tops in 112 further arrangements of the spectators, and refined the lowest. DFT tried 2 of its lowest paths, and a lower one may exist. Moves between sites, of the spectators too, are taken to be faster than the step.", "known_errors": ["Against 15 barriers of small molecules on Ru, Rh, Ir and NiAl, derived from measurements (three are those of functionals that match molecular beams, one of them RPBE), the mean absolute error was 0.41 eV (46% of the mean size) in rev-vdW-DF2, 0.50 (55%) in r²SCAN+rVV10, 0.35 (39%) in optB88-vdW and 0.16 (18%) in RPBE. On average rev-vdW-DF2 put the 7 from the gas 0.56 eV (77%) too low, the 5 splittings on the surface 0.29 eV (31%) too low and the 3 recombinations 0.28 eV (22%) too high. In rev-vdW-DF2, 29 differences between them of over 0.2 eV (0.87 on average) were 58% off, and 86% had the right sign. So rev-vdW-DF2 missed our pass mark (0.2 eV and 25%, with differences under 50% off and 85% right in sign). RPBE met it. Trends between faces are barely tested. No measured case had a halogen, a precursor or a large ligand, or was on Mo or a silicide.", "In all 26 whole reactions that were checked against tabulated enthalpies (of metal halides, carbonyls and RuO₄), all four methods put the way from the gaseous precursor to the film too far uphill, by a mean 1.6 to 1.9 eV a molecule (47% to 57% of the mean size). Their spread doesn't show this error, and how it's shared among the steps is unknown.", "That check is of clean faces. Among spectators only two values were checked, water's binding among O on Ru and CO's barrier to burning among O on Rh (with 0.44 of a layer, against the measured 0.5), and the mean absolute error was 0.18 eV (20% of the mean size) in rev-vdW-DF2, 0.33 (37%) in r²SCAN+rVV10, 0.18 (21%) in optB88-vdW and 0.27 (30%) in RPBE. These are too few for a pass.", "A lower arrangement may exist. A fragment that is no step's reactant has seldom had such a start.", "Of 161 random states and tops on covered faces, a search twice as long from another seed found one lower by over 0.1 eV for 29 (18%), by 1.12 eV at most, and only a higher one for 25. It found one for 1 of the 2 that had none.", "In 14 random cases with no spin in the narrower cells, VASP's r²SCAN+rVV10 gave the saddles' heights over their two ends within 0.008 eV of this program's on average (1.0% of their mean size), and 0.04 eV at worst."], "outcome": "The top is a saddle that was converged on DFT's forces, with a negative curvature along its mode. DFT relaxations from its two sides gave the structures before and after it. Those could stop at 0.05 eV/Å, so either may be a shelf and no true minimum.", "top_above_the_reactants_eV": {"covered": {"rev-vdW-DF2": 2.85, "r²SCAN+rVV10": 3.01, "optB88-vdW": 2.97, "RPBE": 3.2, "range": "0.35 eV, 12% of their mean size (0.16 eV without RPBE)"}, "clean": {"rev-vdW-DF2": 1.72, "r²SCAN+rVV10": 1.82, "optB88-vdW": 1.82, "RPBE": 2.03}}, "top_above_the_free_molecule_eV": {"covered": {"r²SCAN+rVV10": -1.58, "optB88-vdW": -1.01, "RPBE": 2.61, "signs": "differ, but only by RPBE's"}, "clean": {"rev-vdW-DF2": -3.75, "r²SCAN+rVV10": -4.16, "optB88-vdW": -3.42, "RPBE": -0.86}}, "rise_of_the_top_from_the_clean_face_eV": {"r²SCAN+rVV10": 2.57, "optB88-vdW": 2.4, "RPBE": 3.47, "signs": "agree"}, "rates": {"about": "By transition-state theory, at kT/h over the highest in free energy of the top and the two sides, with no tunnelling, diffusion or count of equivalent paths. Where two fragments meet, a constant is per site, and is to be multiplied by both coverages. The adsorbate's atoms vibrate harmonically on a rigid slab, with imaginary modes and those under 50 cm⁻¹ raised to that, which understates the entropy of what is loosely bound. They leave out the layer's own vibrations and the entropy of its arrangements. The products apart have no energy here, so no rise to them is counted.", "°C": [200, 300, 400], "forward": {"rev-vdW-DF2_zero_point_change_to_the_top_eV": -0.15, "rev-vdW-DF2_prefactor_over_the_top_at_300_°C_per_s": "1.5e+13", "log10_rate_constant_per_s": {"rev-vdW-DF2": [-15.6, -10.5, -6.9], "r²SCAN+rVV10": [-17.4, -12.0, -8.1], "optB88-vdW": [-16.9, -11.6, -7.8], "RPBE": [-19.4, -13.6, -9.6], "range": [3.8, 3.1, 2.7], "range_without_RPBE": [1.8, 1.5, 1.2]}}, "from_the_gas": {"about": "Of an ideal gas that is trapped at every collision, and then either leaves or takes this step, on 15 sites a nm². It assumes a free way to where the path begins, which may be a ready hole in the layer, so the real chance may be orders of magnitude lower.", "collisions_per_site_and_s_at_10_Pa": [5100.0, 4700.0, 4300.0], "log10_chance_per_collision_if_the_way_in_is_free": {"rev-vdW-DF2": [0.0, 0.0, 0.0], "r²SCAN+rVV10": [0.0, 0.0, 0.0], "optB88-vdW": [0.0, 0.0, -0.1], "RPBE": [-34.5, -29.8, -26.5], "range": [34.5, 29.8, 26.5], "range_without_RPBE": [0.0, 0.0, 0.1]}}}, "in_rev-vdW-DF2": {"apart": {"MoHCp(CO)3*": "Mo to 3 Mo; C to 3 Mo (×2); O to 2 Mo (×2); C to 2 Mo; O to 1 Mo; H to 1 Mo"}, "along_the_path": {"before": {"eV_against_the_top_on_the_structures_mesh": -0.49, "parting_C4–H5_Å": 1.09, "bonded": "Mo to 2 Mo; C to 3 Mo (×2); O to 2 Mo; O to 1 Mo"}, "top": {"eV_against_the_top_on_the_structures_mesh": 0.0, "parting_C4–H5_Å": 1.49, "bonded": "Mo to 4 Mo; C to 1 Mo; H to 1 Mo; C to 3 Mo (×2); O to 2 Mo; O to 1 Mo"}, "after": {"eV_against_the_top_on_the_structures_mesh": -0.63, "parting_C4–H5_Å": 2.48, "bonded": "Mo to 4 Mo; C to 2 Mo; H to 3 Mo; C to 3 Mo (×2); O to 3 Mo; O to 1 Mo"}}, "at_the_top": {"bonds_to_the_slab_Å": {"Mo1–Mo(s)": [2.77, 3.3, 3.4, 3.44], "C4–Mo(s)": [2.24], "H5–Mo(s)": [1.88], "C12–Mo(s)": [2.07, 2.19, 2.42], "O13–Mo(s)": [2.13, 2.17], "C16–Mo(s)": [2.21, 2.25, 2.32], "O17–Mo(s)": [2.03]}, "own_bonds_Å": {"Mo1–C2": 2.32, "Mo1–C4": 2.26, "C2–C4": 1.46, "Mo1–C6": 2.34, "C4–C6": 1.46, "Mo1–C8": 2.4, "C6–C8": 1.41, "Mo1–C10": 2.39, "C2–C10": 1.41, "C8–C10": 1.43, "Mo1–C12": 2.15, "C12–O13": 1.37, "Mo1–C14": 2.02, "C14–O15": 1.14, "Mo1–C16": 2.12, "C16–O17": 1.31, "Mo1–H18": 1.69}, "bader_charge_e": -1.79, "bader_charges_e": {"Mo1": 1.33, "C2": -0.11, "C4": -0.4, "C6": -0.1, "C8": -0.1, "C10": -0.08, "C12": -0.28, "O13": -1.05, "C14": 0.95, "O15": -1.05, "C16": -0.08, "O17": -1.03}, "work_function_eV": {"the_layer_alone": 6.41, "with_it": 5.72}, "wavenumbers_cm-1": "989i 62 85 93 104 125 145 174 213 225 296 311 326 339 367 383 394 403 418 426 432 447 465 524 578 597 603 640 677 735 807 820 821 835 899 929 982 1018 1042 1048 1107 1148 1148 1268 1329 1383 1403 1444 1880 2038 3136 3153 3228 3232", "to_the_nearest_spectators_Å": ["H7–C(l) 2.29", "H3–O(l) 2.30", "C16–C(l) 2.57"]}}, "notes": ["The two faces' tops are bound in unlike ways, so their difference includes a change of path."], "doubts": ["The barrier to getting through the layer from the gas has no estimate here, and may be what limits this step.", "Some of these results are doubtful; see the notes after them."], "notes_on_the_results": {"doubts": ["In rev-vdW-DF2 1 of 4 starts of MoHCp(CO)3* on the clean face didn't stay as they were. The lowest of those became MoCp(CO)3* + H*, 1.11 eV below the given state, which may be short-lived.", "On PET-MAD 49 of 112 starts of MoHCp(CO)3* on the clean face broke up, so it may split as it lands. Its state is only the lowest that stayed whole."]}, "run_times": ["a search for a fragment's layers with the learned potential PET-MAD (166 atoms): 9,360 s on 16 vCPUs (AMD EPYC).", "anneals by molecular dynamics, and relaxations with a learned potential, and not DFT (132 atoms): 78 s on one shared H100.", "relaxations with a learned potential, and not DFT (132 atoms): 2 s on one shared H100.", "rev-vdW-DF2 relaxation of a slab in our DFT code, 4 runs (132 atoms): 332 to 587 s each on 16 vCPUs (AMD EPYC, Intel Xeon).", "rev-vdW-DF2 single point on a slab in our DFT code, with a search for lower electronic states, 3 runs (132 atoms): 94 to 720 s each on 16 vCPUs (AMD EPYC).", "a search for a fragment's poses with the learned potential PET-MAD (118 atoms): 1,747 s on 16 vCPUs (AMD EPYC).", "a search for a step's saddles with the learned potential PET-MAD, 2 runs (118 to 150 atoms): 2,793 to 4,618 s each on 16 vCPUs (AMD EPYC).", "a search for a fragment's poses among spectators with the learned potential PET-MAD (150 atoms): 2,906 s on 16 vCPUs (AMD EPYC).", "rev-vdW-DF2 search for a saddle and its ends in our DFT code, with the learned potential PET-MAD choosing the steps (150 atoms): 5,704 s on 16 vCPUs (Intel Xeon).", "r²SCAN+rVV10 single point on a slab in our DFT code, with a search for lower electronic states, 2 runs (132 to 150 atoms): 402 to 403 s each on 16 vCPUs (AMD EPYC).", "optB88-vdW single point on a slab in our DFT code, with a search for lower electronic states, 2 runs (132 to 150 atoms): 153 to 175 s each on 16 vCPUs (AMD EPYC, Intel Xeon).", "RPBE single point on a slab in our DFT code, with a search for lower electronic states, 2 runs (132 to 150 atoms): 113 to 356 s each on 16 vCPUs (AMD EPYC, Intel Xeon).", "a run of our DFT code that needed more memory (150 atoms): 402 s on 16 vCPUs (Intel Xeon).", "rev-vdW-DF2 single point on a slab in our DFT code, with a search for lower electronic states (150 atoms): 334 s on 32 vCPUs (AMD EPYC).", "rev-vdW-DF2 force constants of an adsorbate by finite differences in our DFT code, 3 runs (150 atoms): 2,578 to 2,756 s each on 16 vCPUs (Intel Xeon)."]}